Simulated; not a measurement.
{"step": "TiCpN* → Ti(Cp)* + N*", "abbreviations": {"Cp": "cyclopentadienyl, C5H5"}, "face": "TiN(100)", "about": "Part of a network of reactions for the thermal atomic layer deposition of TiN on itself. The slab was cut from the crystal at rev-vdW-DF2's lattice (a = 4.230 Å), and is 6.4 Å thick, with its lowest 50% of atoms held and N and Ti outermost. In rev-vdW-DF2 it had the lowest surface energy of 6 endings with the film's own formula, of 6 low-index faces that aren't polar, each in its smallest cell. In rev-vdW-DF2's tests of this slab with Cl, CO and an adatom, a finer k-mesh than the energies' moved an energy of adsorption by up to 0.03 eV (1.4%), a wider cell (where the site was the same) by 0.010 eV (0.5%), and more held layers by 0.12 eV (6.2%), where the percentages are of those energies' mean size. Its low work function can bring the program's warning of density in the vacuum, but 7.5 Å more vacuum moved the energies of NH₃, NH₂ and Br by under 0.001 eV (0.1% of their binding). Vibrations are taken on a rigid slab, so by the reduced mass the stretch of a bond to one of its N, other than H's, can be a quarter or more too low.", "method": "Plane-wave PAW DFT in our DFT code. rev-vdW-DF2 made the structures and vibrations, from starts that learned potentials proposed, and r²SCAN+rVV10, optB88-vdW and RPBE are single points on those structures. optB88-vdW is close kin to rev-vdW-DF2, so their agreement shows little, and RPBE has no dispersion, so it binds large fragments too weakly. A star marks what is adsorbed. Each fragment is alone in its cell on a clean face, where a film that grows is crowded and rough. Energies are electronic, with no zero-point energy unless they say so. The slab is Ti48N48, with its lowest 48 atoms held, in a cell of 1.07 nm² by 25 Å, with a dipole correction. Its k-mesh is 2×2 shifted for structures and 3×3 for energies, which are extrapolated from a Gaussian smearing of 0.2 eV. Each energy had a search for lower electronic states. rev-vdW-DF2's also tested for a magnet, and the other methods have spin only where it found one. Wavenumbers are with the slab held still, so by the reduced mass the stretch of a bond to one of its atoms is too low, by up to about half where that atom is much the lighter. Reactants and products are each at their lowest found, and apart, from runs that aren't among those timed here. Atoms count as bonded within 1.22 times the sum of their covalent radii plus 0.1 Å, and hollows of different stacking aren't told apart.", "search": "The learned potential PET-MAD began 18 scans and 40 guesses with the bonds half made, and refined the lowest, which it also tried at 24 other places. Another learned potential climbed from 32 copies of the lowest tops. DFT tried 4 of the lowest paths, and a lower one may exist. Moves between sites and conformers are taken to be faster than the step. One calculator jumped between all these structures, which is the likely cause of any warning on its trajectory's energy.", "known_errors": ["Against 15 barriers of small molecules on Ru, Rh, Ir and NiAl, derived from measurements (three are those of functionals that match molecular beams, one of them RPBE), the mean absolute error was 0.41 eV (46% of the mean size) in rev-vdW-DF2, 0.50 (55%) in r²SCAN+rVV10, 0.35 (39%) in optB88-vdW and 0.16 (18%) in RPBE. On average rev-vdW-DF2 put the 7 from the gas 0.56 eV (77%) too low, the 5 splittings on the surface 0.29 eV (31%) too low and the 3 recombinations 0.28 eV (22%) too high. In rev-vdW-DF2, 29 differences between them of over 0.2 eV (0.87 on average) were 58% off, and 86% had the right sign. So rev-vdW-DF2 missed our pass mark (0.2 eV and 25%, with differences under 50% off and 85% right in sign). RPBE met it. Trends between faces are barely tested. No measured case had a halogen, a precursor or a large ligand, or was on Mo or a silicide.", "In all 26 whole reactions that were checked against tabulated enthalpies (of metal halides, carbonyls and RuO₄), all four methods put the way from the gaseous precursor to the film too far uphill, by a mean 1.6 to 1.9 eV a molecule (47% to 57% of the mean size). Their spread doesn't show this error, and how it's shared among the steps is unknown.", "A random 162 steps were searched again on PET-MAD alone, about three times as hard and from another seed. In rev-vdW-DF2 its top was over 0.1 eV lower (about 14% of a typical barrier) in 24, and that much higher in 11. Only 10 of the lower ones were converged saddles that lead to the products, and those were at most 0.5 eV lower.", "As a test of the program alone, VASP made r²SCAN+rVV10 single points on the same structures for 1099 steps of smaller fragments without spin. Its barriers differed from our DFT code's by a mean 0.004 eV (0.6% of their mean size), and by at most 0.03."], "outcome": "The top is a saddle that was converged on DFT's forces, with a negative curvature along its mode. DFT relaxations from its two sides gave the structures before and after it. Those could stop at 0.05 eV/Å, so either may be a shelf and no true minimum.", "top_above_the_reactants_eV": {"rev-vdW-DF2": 2.9, "r²SCAN+rVV10": 3.07, "optB88-vdW": 3.01, "RPBE": 2.8, "range": "0.27 eV, 9% of their mean size (0.17 eV without RPBE)"}, "reaction_energy_eV": {"rev-vdW-DF2": 2.7, "r²SCAN+rVV10": 2.85, "optB88-vdW": 2.82, "RPBE": 2.58, "range": "0.27 eV, 10% of their mean size (0.15 eV without RPBE)", "signs": "agree"}, "rates": {"about": "By transition-state theory, at kT/h over the highest in free energy of the top and the two sides, with no tunnelling, diffusion or count of equivalent paths. Where two fragments meet, a constant is per site, and is to be multiplied by both coverages. The adsorbate's atoms vibrate harmonically on a rigid slab, with imaginary modes and those under 50 cm⁻¹ raised to that, which understates the entropy of what is loosely bound.", "°C": [200, 300, 400], "forward": {"rev-vdW-DF2_zero_point_change_to_the_top_eV": -0.04, "rev-vdW-DF2_prefactor_over_the_top_at_300_°C_per_s": "3.7e+13", "log10_rate_constant_per_s": {"rev-vdW-DF2": [-16.9, -11.5, -7.8], "r²SCAN+rVV10": [-18.7, -13.0, -9.0], "optB88-vdW": [-18.1, -12.6, -8.6], "RPBE": [-15.9, -10.7, -7.0], "range": [2.8, 2.3, 2.0], "range_without_RPBE": [1.8, 1.5, 1.2]}}, "backward": {"rev-vdW-DF2_zero_point_change_to_the_top_eV": -0.04, "rev-vdW-DF2_prefactor_over_the_top_at_300_°C_per_s": "1.8e+13", "log10_rate_constant_per_s": {"rev-vdW-DF2": [11.5, 11.9, 12.1], "r²SCAN+rVV10": [11.3, 11.7, 12.0], "optB88-vdW": [11.5, 11.9, 12.1], "RPBE": [11.2, 11.6, 11.9], "range": [0.3, 0.3, 0.2], "range_without_RPBE": [0.2, 0.2, 0.1]}}}, "in_rev-vdW-DF2": {"apart": {"TiCpN*": "Ti to 1 N and 4 Ti; N to 1 Ti", "Ti(Cp)*": "Ti to 1 N and 4 Ti", "N*": "N to 1 N and 2 Ti"}, "along_the_path": {"before": {"eV_against_the_top_on_the_structures_mesh": -1.67, "parting_Ti1–N12_Å": 1.86, "bonded": "Ti to 1 N and 4 Ti; N to 1 N and 2 Ti"}, "top": {"eV_against_the_top_on_the_structures_mesh": 0.0, "parting_Ti1–N12_Å": 3.39, "bonded": "Ti to 1 N and 4 Ti; N to 1 N and 2 Ti"}, "after": {"eV_against_the_top_on_the_structures_mesh": -0.14, "parting_Ti1–N12_Å": 3.91, "bonded": "Ti to 1 N and 4 Ti; N to 1 N and 2 Ti"}}, "at_the_top": {"bonds_to_the_slab_Å": {"Ti1–N(s)": [1.94], "Ti1–Ti(s)": [3.0, 3.01, 3.02, 3.02], "N12–N(s)": [1.35], "N12–Ti(s)": [2.24, 2.28]}, "own_bonds_Å": {"Ti1–C2": 2.34, "Ti1–C4": 2.37, "C2–C4": 1.42, "Ti1–C6": 2.39, "C4–C6": 1.42, "Ti1–C8": 2.37, "C6–C8": 1.42, "Ti1–C10": 2.34, "C2–C10": 1.43, "C8–C10": 1.42}, "bader_charge_e": -0.23, "bader_charges_e": {"Ti1": 1.12, "C2": -0.17, "C4": -0.16, "C6": -0.14, "C8": -0.16, "C10": -0.17, "N12": -0.76}, "work_function_eV": {"clean": 3.17, "with_it": 3.65}, "d_band_centre_of_the_bonded_atoms_when_clean_eV": 0.79, "moment_of_the_cell_μB": 2.06, "largest_move_of_a_slab_atom_Å": 0.2, "wavenumbers_cm-1": "105i 35 45 46 104 116 140 163 312 315 395 595 596 756 758 765 771 823 829 848 866 999 1000 1046 1051 1113 1245 1345 1352 1418 1419 3123 3126 3139 3140 3151", "structure_Å": "Ti1 0.00 0.00 1.96; C2 -1.19 -0.67 3.86; H3 -2.18 -1.09 3.78; C4 -0.87 0.71 4.04; H5 -1.59 1.53 4.10; C6 0.54 0.84 4.13; H7 1.09 1.77 4.22; C8 1.10 -0.46 4.00; H9 2.17 -0.69 4.01; C10 0.04 -1.39 3.83; H11 0.14 -2.47 3.73; N12 1.84 2.72 1.11; Ti(s) -2.16 -0.46 -0.10; Ti(s) -0.57 2.12 -0.11; Ti(s) 2.16 0.31 -0.10; Ti(s) 0.40 -2.16 -0.10; N(s) 0.00 0.02 0.01; Ti(s) 3.74 2.92 -0.07; Ti(s) 1.25 4.58 -0.07; N(s) 1.62 2.45 -0.20"}}, "run_times": ["a search for a fragment's poses with the learned potential PET-MAD (108 atoms): 620 s on 16 vCPUs (AMD EPYC).", "a search for a step's saddles with the learned potential PET-MAD (108 atoms): 1,835 s on 16 vCPUs (AMD EPYC).", "rev-vdW-DF2 search for a saddle and its ends in our DFT code, with the learned potential PET-MAD choosing the steps, 2 runs (108 atoms): 1,335 to 9,560 s each on 16 vCPUs (AMD EPYC, Intel Xeon).", "rev-vdW-DF2 relaxation of a slab in our DFT code (96 atoms): 72 s on 16 vCPUs (Intel Xeon).", "rev-vdW-DF2 single point on a slab in our DFT code, with a search for lower electronic states, 2 runs (96 atoms): 53 to 339 s each on 16 vCPUs (AMD EPYC, Intel Xeon).", "r²SCAN+rVV10 single point on a slab in our DFT code, with a search for lower electronic states (96 atoms): 141 s on 16 vCPUs (AMD EPYC).", "optB88-vdW single point on a slab in our DFT code, with a search for lower electronic states (96 atoms): 53 s on 16 vCPUs (AMD EPYC).", "RPBE single point on a slab in our DFT code, with a search for lower electronic states (96 atoms): 125 s on 16 vCPUs (Intel Xeon).", "searches for saddles and their ends with a learned potential, and not DFT (108 atoms): 35 s on one shared H100.", "rev-vdW-DF2 single point on a slab in our DFT code, with a search for lower electronic states (108 atoms): 184 s on 32 vCPUs (AMD EPYC).", "r²SCAN+rVV10 single point on a slab in our DFT code, with a search for lower electronic states (108 atoms): 722 s on 32 vCPUs (Intel Xeon).", "optB88-vdW single point on a slab in our DFT code, with a search for lower electronic states (108 atoms): 721 s on 32 vCPUs (Intel Xeon).", "RPBE single point on a slab in our DFT code, with a search for lower electronic states (108 atoms): 206 s on 32 vCPUs (AMD EPYC).", "rev-vdW-DF2 force constants of an adsorbate by finite differences in our DFT code, 2 runs (108 atoms): 1,371 to 2,175 s each on 16 vCPUs (AMD EPYC, Intel Xeon)."]}